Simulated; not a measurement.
{"formula": "Ta3N5", "space_group": "Cmcm", "property": "point defect", "of": {"defect": "C on Ta's site", "site": ["Ta", "8f", 0, 0.1334, 0.56]}, "method": {"name": "DD-RSH-CAM supercell at one k-point, with the atoms relaxed from where r²SCAN left them after a search in PBEsol, and corrected for its size, with r²SCAN's changes of energy in a larger supercell of 160 atoms", "program": "VASP 6.6.1, with our DFT code for the band gap and the permittivities, and pydefect 0.10.1 for the correction", "known_error": "This sort of defect wasn't checked systematically, but donors' levels deeper than 0.1 eV were 0.4 eV from measured ones on average, and anion vacancies' 0.2 eV; those tests had no larger supercell and no relaxation in the hybrid. This method failed a later check on impurities of many sorts, though it would have passed without the cases in Ge. It missed 6 of 24 measured levels, and we allowed at most a fifth. With each missed one put at a band edge, it was off by 19% of the gap on average, and a guess of mid-gap by 28%. That leaves out 82 more, which it hadn't settled or hadn't been run for. Of the 17 in hosts other than Ge it missed 3, and was off by 14%, against that guess's 25%."}, "notes": ["VASP then relaxed the perfect cell and five of the defect's structures in DD-RSH-CAM, on the same lattice. The perfect cell's atoms moved by up to 0.01 Å, which gained 0.04 eV, and the defect's structures were given the same moves beforehand. The valence-band top is the perfect cell's highest level, moved by r²SCAN's step from its k-point to the true top. The gap of 2.35 eV is DD-RSH-CAM's by our DFT code on r²SCAN's structure, plus the 0.01 eV by which relaxing widened it at the cell's k-point. These values leave out spin–orbit coupling, which hardly changes the ground state's gap. DD-RSH-CAM's share of exact exchange falls from 100% at short range to 11% at long range, which is the inverse of the crystal's electronic permittivity, and is half way between at 0.3 Å. Where a band edge is made of d levels whose shell isn't full, DD-RSH-CAM's gap can be far too wide: by 1 to 3 eV in the monoxides from MnO to NiO (Liu et al., 2020, J. Phys.: Condens. Matter 32, 015502). In our tests it is 0.7 eV too wide in TiO₂, whose shell is empty, and in LiCoO₂, whose cobalt has no moment, it is 6.5 eV where HSE06 gives 4.2.", "This C has no valence electron left to give once the defect's charge is −1, so at +3 the further holes are on the host's atoms. Only the nearest neighbours are listed, so longer bonds may be left out. An element's sites are numbered in the order in which the structure lists them.", "The remaining notes are on the crystal's structure and ground state.", "The gap in r²SCAN is typically 20 to 30% too narrow, by our tests."], "values": {"host_band_gap_eV": 2.35, "stable_charges": [3, -1], "transition_levels": [{"charges": "+3/-1", "above_valence_band_eV": 1.12, "below_conduction_band_eV": 1.23}]}, "structure": {"cell": {"a": 3.873, "b": 10.26, "c": 10.296}, "sites": [["Ta", "4c", 0, 0.1968, 0.25], ["Ta", "8f", 0, 0.1334, 0.56], ["N", "4c", 0, 0.7631, 0.25], ["N", "8f", 0, 0.047, 0.1188], ["N", "8f", 0, 0.3079, 0.0741]], "relaxed_in": "r²SCAN", "starting_structure": "a measured one from the Crystallography Open Database"}, "ground_state": {"method": "r²SCAN", "program": "our DFT code", "energy_above_hull_meV_per_atom": 0, "magnetic_order": "none"}, "notes_on_the_results": {"notes": ["Charges from +3 to −1 were calculated, in a supercell of 80 atoms whose images lie 10.3 Å apart. There, at one mean-value k-point, away from Γ, VASP relaxed 64 defect structures with PBEsol, and then, with r²SCAN, the best at each charge that the defect held. A relaxation stops, often at its first step in the second functional, once it is predicted to gain under 4 meV more in the first or 8 meV in the second, and that gain is counted. One that runs out of steps may have up to 50 meV left. The size correction (after Kumagai and Oba) uses a static permittivity of 33 to 56 by axis. Each of two sites of Ta had its own search through the charges. The numbers here are for the site Ta2, on which the defect costs least in r²SCAN, to within 0.05 eV, at a charge of +3.", "With r²SCAN, VASP also relaxed the states that are stable or nearly so in a larger supercell, of 160 atoms whose images lie 12.9 Å apart, and corrected them likewise. That changed their energies by −0.01 eV at +3, 0.00 eV at +2, +0.01 eV at +1 and +0.01 eV at −1. DD-RSH-CAM wasn't run in that cell, and its energies at those charges are given the same changes.", "As the Fermi level rises through the gap, the defect's charge goes from +3 to −1. (+3/−1) lies 1.12 eV above the valence-band top and 1.23 eV below the conduction-band bottom. It takes more than one electron at once (negative U), and there the charge +2 lies 0.76 eV higher, +1 lies 0.53 eV higher and 0 lies 0.57 eV higher.", "Counting from the valence-band top, the study from r²SCAN's energies, in HSE06's gap of 2.2 eV, has (+3/−1) at 0.87 eV. That puts (+3/−1) 1.37 eV below HSE06's conduction-band bottom.", "At a charge of −1, it has 3 N at 1.38 Å, where Ta had 6 N at 1.94 to 2.26 Å (of which 3 N are now 3.05 to 3.22 Å away), and lies 1.1 Å off the site. At a charge of +3, it has 5 N at 1.44 to 2.42 Å, where Ta had 6 N at 1.94 to 2.26 Å (of which 1 N is now 2.37 Å away), and lies 0.7 Å off the site, and one N atom has moved 2.0 Å off its site, and two N have formed a bond of 1.43 Å.", "At a charge of +1 it can rearrange, but the best such structure that was found misses being stable by 0.53 eV where it comes nearest: it has 4 N at 1.34 to 2.34 Å, where Ta had 6 N at 1.94 to 2.26 Å (of which 2 N are now 3.02 to 3.07 Å away), and lies 0.9 Å off the site, and one N atom has moved 1.2 Å off its site, and two N have formed a bond of 1.43 Å.", "The defect's own relaxation in DD-RSH-CAM gained 0.04 eV at +3, 0.07 eV at +2, 0.11 eV at +1, 0.05 eV at 0 and 0.03 eV at −1.", "The levels on the other site are only for information, and are from r²SCAN's energies in the first supercell, counted from HSE06's valence-band top. On Ta1 it costs 0.10 eV less in mid-gap, and has (+3/+2) at 0.20 eV; (+2/−1) at 0.69 eV.", "The functionals r²SCAN, HSE06 and DD-RSH-CAM agree that this defect can turn positive (a donor level) or negative (an acceptor level), and that it is stable at a charge of +3 and −1. A level counts here however deep it is, and needn't dope the crystal. The one level that can be compared is (+3/−1): r²SCAN, HSE06 and DD-RSH-CAM put it 39%, 46% and 48% of the way up their gaps, and differ by 9% of the gap. These results aren't independent: each hybrid starts from r²SCAN's structures and spins and tries no other charge, and r²SCAN takes HSE06's band edges.", "Across a series of dopants on Ta's site in this crystal, r²SCAN and HSE06 agree on the trend of the levels that both give as values. Among 7 dopants, 10 pairs of those levels have the same charges and lie at least 5% of the gap apart in some functional, and both put 10 of these pairs in the same order. That leaves out any level that one of them doesn't settle, on which they may agree less. On whether a dopant can turn positive, negative, both or neither anywhere in the gap, they agree for 10 of the 10 whose stable charges both give. DD-RSH-CAM has too few of those levels to be compared."]}, "run_times": {"this_property": ["Our DFT code, r²SCAN DFPT permittivity and Born charges with their ground state (16 atoms, 80 k-points, further k-points of its own for the field's response): 34 s on 16 vCPUs (Intel Xeon).", "Our DFT code, RPA@r²SCAN dielectric matrix at one q-point with its ground state (16 atoms, 3 k-points, 853 empty bands, 150 eV screening cutoff): 14 s on 16 vCPUs (AMD EPYC).", "Our DFT code, DD-RSH-CAM single point (16 atoms, 81 k-points): 90 s on 16 vCPUs (Intel Xeon).", "Our DFT code, DD-RSH-CAM's screened stand-in single point with band energies (16 atoms, 81 k-points, bands at 10 k-points): 2.2 min on 16 vCPUs (AMD EPYC).", "Our DFT code, r²SCAN single point (16 atoms, 48 k-points): 7 s on 4 vCPUs (AMD EPYC).", "Our DFT code, HSE06 single point with band energies (16 atoms, 81 k-points, bands at 10 k-points): 2.4 min on 16 vCPUs (AMD EPYC).", "Our DFT code, r²SCAN single point with band energies (16 atoms, 96 k-points, bands at 4 k-points): 10 s on 4 vCPUs (AMD EPYC).", "Our DFT code, r²SCAN DFPT Γ-point phonons, permittivity and Born charges with their ground state (16 atoms, 80 k-points, further k-points of its own for the field's response): 58 s on 16 vCPUs (Intel Xeon).", "pydefect, finite-size charge corrections, 87 runs: 2 to 4 s each on 4 vCPUs, summing to 3.8 min.", "Its runs, timed or not, include those on the perfect crystal, and the semilocal search for the defect's structures."]}}